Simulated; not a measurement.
{"formula": "NaLiNbBr6", "space_group": "P-31c", "property": "Bader charges", "method": {"name": "r²SCAN+rVV10, with Bader's analysis of the density", "program": "our DFT code", "known_error": "In our tests on over 100 crystals, our DFT code's and VASP's mean charges of an element differed by 0.01 e in the median, and by about 0.3 e at most, in perchlorates, where our DFT code's match a calculation with all the electrons."}, "notes": ["A Bader charge is not an oxidation state: in a salt it's usually smaller, and in an alloy it also counts how the atoms share the space.", "Our own script averages the atoms' charges, and gives any maximum of the density on a bond between two like atoms of a non-metal or metalloid to those atoms.", "The remaining notes are on the crystal's structure and ground state.", "Without a U, the gap in r²SCAN+rVV10 of a compound with moments on an open d shell can be several times too narrow.", "r²SCAN+rVV10 can choose the wrong magnetic order, or give one to a crystal that really has none."], "caution": "The crystal's structure or ground state is in some doubt; see the notes after the results.", "values": {"mean_charges_e": {"Na": 0.88, "Li": 0.91, "Nb": 1.99, "Br": -0.63}, "mean_basin_volumes_Å3": {"Na": 9.6, "Li": 3.8, "Nb": 13.3, "Br": 36.8}}, "structure": {"cell": {"a": 6.74, "c": 12.61}, "sites": [["Na", "2b", 0, 0, 0], ["Li", "2c", "1/3", "2/3", 0.25], ["Nb", "2d", "2/3", "1/3", 0.25], ["Br", "12i", 0.0128, 0.363, 0.6316]], "relaxed_in": "r²SCAN+rVV10", "starting_structure": "a calculated one from the Alexandria database"}, "ground_state": {"method": "r²SCAN+rVV10", "program": "our DFT code", "energy_above_hull_meV_per_atom": 35, "magnetic_order": "ferromagnetic", "kind_of_order_is_decided_in_this_method": false}, "notes_on_the_results": {"notes": ["The remaining notes are on the crystal's structure and ground state.", "The magnetic order is undecided, since the lowest states are too close to rank with confidence.", "A distortion to a lower symmetry strains the crystal by up to 0.5% and shifts atoms by up to 0.02 Å, which is averaged out in the structure that is given."]}, "run_times": {"this_property": ["Our DFT code, r²SCAN+rVV10 single point with Bader charges (18 atoms, 96 k-points, spin-polarised): 77 s on 16 vCPUs (Intel Xeon)."]}}